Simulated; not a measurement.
{"formula": "ScFe2", "space_group": "P6_3/mmc", "property": "relaxed structure and ground state", "method": {"name": "AM05", "program": "VASP 6.6.1", "in_general": "The crystal is relaxed with density functional theory in VASP, a plane-wave PAW code, using AM05, a GGA functional, with spin. DFT starts from a learned potential's guess (PET-MAD or PET-OMat) where that lies near the starting structure, and from the starting structure too where the guess goes far. A few collinear magnetic orders are tried wherever a moment survives, and the relaxation keeps the starting symmetry unless such an order lowers it. All this is at 0 K, for perfectly ordered crystals, without zero-point energy, spin–orbit coupling, a Hubbard U or long-range dispersion forces. VASP gives the energies, forces and stresses, and our own optimiser moves the atoms and the cell, with the stress corrected for the finite cutoff."}, "values": {"volume_Å3_per_atom": 13.26, "density_g_per_cm3": 6.54, "formation_energy_eV_per_atom": -0.235, "band_gap_eV": 0.0, "magnetic_order": "ferromagnetic", "net_spin_moment_μB_per_formula_unit": 2.35, "largest_atomic_spin_moment_μB": 1.46}, "structure": {"cell": {"a": 4.819, "c": 7.91}, "sites": [["Sc", "4f", "1/3", "2/3", 0.063], ["Fe", "2a", 0, 0, 0], ["Fe", "6h", 0.8319, 0.6638, 0.25]], "relaxed_in": "AM05", "starting_structure": "a calculated one from the Materials Project", "before_relaxation": {"space_group": "P6_3/mmc", "cell": {"a": 4.988, "c": 8.138}, "sites": [["Sc", "4f", "1/3", "2/3", 0.0633], ["Fe", "2a", 0, 0, 0], ["Fe", "6h", 0.8331, 0.6662, 0.25]]}}, "notes_on_the_results": {"notes": ["Relaxed ScFe₂: space group P6_3/mmc, 12 atoms in the primitive cell, 13.26 Å³ per atom, 6.54 g/cm³", "Neighbours: Sc has 12 Fe at 2.83 Å and 4 Sc at 2.96 Å. Fe1 has 6 Fe at 2.42 Å and 6 Sc at 2.83 Å [icosahedron]. Fe2 has 6 Fe (2 at 2.39, 2 at 2.42 and 2 at 2.43 Å) and 6 Sc at 2.83 Å [icosahedron].", "Formation energy: −0.235 eV per atom, from hcp Sc (space group P6_3/mmc) and hcp Fe (space group P6_3/mmc, antiferromagnetic in AM05, unlike the real metal; AM05 puts this form 46 meV per atom lower than bcc Fe).", "Magnetism: ferromagnetic, with a net moment of 2.35 μB per formula unit (μ₀M = 0.689 T). The moments within atomic spheres, whose radii are about 0.4 of each atom's shortest bond and so grow with it, are Sc −0.27, Fe1 1.29, Fe2 1.46 μB. The opposed moments on Sc are too small to count in the order's name, and over 0.5 μB they would make it ferrimagnetic.", "This is the lowest state found from 16 collinear starts. On the structure relaxed from parallel spins, rougher runs with fewer k-points give the states these energies in meV per Fe, by the share of pairs that are opposed: parallel, 0; none of Fe2–Fe2 at 2.39 Å, half of Fe1–Fe2 at 2.42 Å and all of Fe2–Fe2 at 4.20 Å (0.3 to 1.3 μB on Fe), +37; 2/3 of Fe2–Fe2 at 2.39 Å, none of Fe1–Fe2 at 2.42 Å and none of Fe2–Fe2 at 4.20 Å, +44. With each relaxed and with the full k-points, the best other state (none of Fe2–Fe2 at 2.39 Å and all at 4.20 Å) lies 36 meV per Fe higher. The list leaves out further states, from +64 up.", "Band gap (AM05): none, so it is a metal. The density of states at the Fermi level, averaged over about 0.1 eV, is 0.91 per eV per atom. Its spin polarisation is 38%, in favour of the majority spin."]}, "run_times": {"this_calculation": ["VASP, AM05 single point, 15 runs (12 atoms): from 92 s (196 k-points, light settings) to 62 min (196 k-points, spin-polarised, light settings) on 16 vCPUs, summing to 2.8 h.", "VASP, AM05 single point, 6 runs (24 atoms, 96 k-points, spin-polarised, light settings): 13 min to 3.3 h each on 32 vCPUs, summing to 8.7 h.", "The learned potential PET-OMat, finite-difference Hessian to precondition DFT's relaxation, 3 runs (12 atoms): 11 to 14 s each on 4 vCPUs (AMD EPYC), summing to 36 s.", "VASP, AM05 relaxation, 3 runs (12 atoms, spin-polarised): from 11 min (144 k-points, 4 steps) to 14 min (405 k-points, 3 steps) on 16 vCPUs (AMD EPYC), summing to 38 min.", "VASP, AM05 single point with band energies (12 atoms, 320 k-points, bands at 88 k-points, spin-polarised): 17 min on 16 vCPUs (AMD EPYC).", "Together these used 337 vCPU-hours."]}}